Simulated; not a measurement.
{"formula": "Li2Ba2SbAs", "space_group": "P-6m2", "property": "spin–orbit splittings at the band edges", "method": {"name": "r²SCAN with spin–orbit coupling", "program": "dft", "known_error": "In our tests on 11 semiconductors with no atom heavier than tellurium, r²SCAN's split-off energies were typically 5% under the measured ones (in Carrier and Wei, arXiv:cond-mat/0403409), while its gaps are usually too narrow, and its spin splittings have had only one test against measurement (Sakano et al., arXiv:1205.3005)."}, "notes": ["The bands, and so the gap, were made self-consistent with spin–orbit coupling, with no atom moved.", "The remaining notes are on the crystal's structure and ground state.", "Without spin–orbit coupling, a narrow gap in r²SCAN+rVV10 of a compound of Sb, Te, Hg or Tl can be too wide as well as too narrow.", "With spin–orbit coupling a gap in r²SCAN+rVV10 is usually too narrow, so it needn't be nearer the real one than the gap without."], "structure": {"cell": {"a": 4.76, "c": 8.955}, "sites": [["Li", "1a", 0, 0, 0], ["Li", "1d", "1/3", "2/3", 0.5], ["Ba", "2i", "2/3", "1/3", 0.2402], ["Sb", "1b", 0, 0, 0.5], ["As", "1c", "1/3", "2/3", 0]], "relaxed_in": "r²SCAN+rVV10", "starting_structure": "a calculated one from the Open Quantum Materials Database"}, "values": {"r²SCAN_gap_without_the_coupling_eV": 1.13, "r²SCAN_gap_with_the_coupling_eV": 0.97, "valence_top_at": "Γ", "conduction_bottom_at": "M", "valence_split_off_energy_eV": 0.47, "valence_spin_splitting_meV": 0, "valence_spin_splitting_coefficient_α_eV_Å": "under 0.05", "conduction_spin_splitting_meV": 0, "conduction_spin_splitting_coefficient_α_eV_Å": "under 0.05"}, "ground_state": {"method": "r²SCAN+rVV10", "program": "dft", "energy_above_hull_meV_per_atom": 14, "magnetic_order": "none"}, "notes_on_the_results": {"notes": ["Without the coupling, the valence edge at Γ has three levels within 69 meV. With it, the second pair of levels there lies 60 meV lower than the first, and the third 507 meV lower. That fits one threefold level which the crystal field has split, with a split-off energy of 474 meV, though the levels' orbitals weren't examined.", "Without the coupling, the conduction edge isn't a threefold level that lies clear of the other bands, so it gets no split-off energy.", "Spins at the valence edge: the band's two branches lie within 1 meV of each other. Near Γ they have no splitting that is linear in k, or one with a coefficient under 0.05 eV Å.", "Spins at the conduction edge: the band's two branches lie within 1 meV of each other. Near M they have no splitting that is linear in k, or one with a coefficient under 0.05 eV Å. The fit gives about 0.020, which is too small to be resolved here."]}, "run_times": {"this_property": ["r²SCAN single point, 2 runs (6 atoms): 8 s (75 k-points) and 16 s (320 k-points) on 4 vCPUs (Intel Xeon).", "r²SCAN single point with band energies, 2 runs (6 atoms, 75 k-points): 9 s (bands at 18 k-points) and 17 s (bands at 56 k-points) on 4 vCPUs (Intel Xeon).", "r²SCAN+SOC single point with band energies (6 atoms, 75 k-points, with a search for the band edges over many further k-points): 21 s on 16 vCPUs (Intel Xeon).", "Together these used 8.9 vCPU-minutes."]}}